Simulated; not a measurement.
{"formula": "Y2Rh5InGe2", "space_group": "P4/mbm", "property": "Bader charges", "method": {"name": "r²SCAN, with Bader's analysis of the density", "program": "our DFT code", "known_error": "In our tests on over 100 crystals, our DFT code's and VASP's mean charges of an element differed by 0.01 e in the median, and by about 0.3 e at most, in perchlorates, where our DFT code's match a calculation with all the electrons."}, "notes": ["A Bader charge is not an oxidation state: in a salt it's usually smaller, and in an alloy it also counts how the atoms share the space.", "Our own script averages the atoms' charges, and gives any maximum of the density on a bond between two like atoms of a non-metal or metalloid to those atoms.", "Electrons between the atoms, as in an electride, count as an atom's unless the density has a maximum there."], "values": {"mean_charges_e": {"Y": 1.75, "Rh": -0.8, "In": 0.42, "Ge": 0.04}, "mean_basin_volumes_Å3": {"Y": 14.3, "Rh": 19.6, "In": 17.9, "Ge": 13.5}}, "structure": {"cell": {"a": 9.783, "c": 3.587}, "sites": [["Y", "4g", 0.1748, 0.6748, 0], ["Rh", "2c", 0, 0.5, 0.5], ["Rh", "8j", 0.0688, 0.2134, 0.5], ["In", "2a", 0, 0, 0], ["Ge", "4g", 0.3767, 0.8767, 0]], "relaxed_in": "r²SCAN", "starting_structure": "a calculated one from the Alexandria database"}, "ground_state": {"method": "r²SCAN", "program": "our DFT code", "energy_above_hull_meV_per_atom": 6, "magnetic_order": "none"}, "run_times": {"this_property": ["Our DFT code, r²SCAN single point with Bader charges (20 atoms, 252 k-points): 24 s on 16 vCPUs (AMD EPYC)."]}}